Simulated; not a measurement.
{"formula": "AlHBr4", "space_group": "C2/c", "property": "effective masses", "method": {"name": "r²SCAN+rVV10 without spin–orbit coupling or phonons, as the bare bands' conductivity masses, averaged over each edge's carriers at 300 K", "program": "The DFT code and BoltzTraP2 26.3.1", "known_error": "In our tests against HSE06 with spin–orbit coupling, r²SCAN's mean masses were 8% off for the electrons of 12 semiconductors and 13% off for the holes of nine, which were mostly too light."}, "notes": ["A carrier's mass is the harmonic mean over directions.", "The distance to the next band is the least at one k-point, among the states within 0.1 eV of the edge.", "Coordinates of k are in the reciprocal axes of the conventional cell.", "The remaining notes are on the crystal's structure and ground state.", "The gap of a halide in r²SCAN+rVV10 is typically 25 to 35% too narrow, by our tests."], "values": {"electron_mass_mₑ": 1.7, "electron_masses_by_direction_mₑ": {"at 3° from [101]": 0.71, "along [10−1]": 3.2, "along b": 32}, "electron_mass_within_layers_mₑ": 1.2, "electron_density_of_states_mass_mₑ": 2.9, "effective_density_of_conduction_states_at_300_K_per_cm3": 1.2e+20, "conduction_bottom_at": "near k = (0, 0.38, 0)", "distance_to_the_next_conduction_band_eV": 0.12, "hole_mass_mₑ": 2.1, "hole_masses_by_direction_mₑ": {"at 2° from a": 1.0, "at 2° from the normal to the ab plane": 2.4, "along b": 42}, "hole_mass_within_layers_mₑ": 1.4, "hole_density_of_states_mass_mₑ": 3.6, "effective_density_of_valence_states_at_300_K_per_cm3": 1.7e+20, "valence_top_at": "near k = (0, 0.38, 0)", "distance_to_the_next_valence_band_eV": 0.0}, "structure": {"cell": {"a": 5.997, "b": 17.793, "c": 6.347, "beta": 93.93}, "sites": [["Al", "4e", 0, 0.0517, 0.25], ["H", "4e", 0, 0.6446, 0.25], ["Br", "8f", 0.2321, 0.0492, 0.5869], ["Br", "8f", 0.2458, 0.1523, 0.1133]], "relaxed_in": "r²SCAN+rVV10", "starting_structure": "a calculated one from the Alexandria database"}, "ground_state": {"method": "r²SCAN+rVV10", "program": "dft", "energy_above_hull_meV_per_atom": 58, "magnetic_order": "none"}, "run_times": {"this_property": ["r²SCAN+rVV10 single point with band energies, 6 runs (12 atoms, 36 k-points): from 4 s (bands at 64 k-points) to 16 s (bands at 277 k-points) on 16 vCPUs, summing to 66 s.", "r²SCAN+rVV10 single point with band energies (12 atoms, 36 k-points, bands at 2 k-points): 13 s on 4 vCPUs (Intel Xeon).", "BoltzTraP2, band interpolation and Boltzmann transport (12 atoms, 7 bands, 633 irreducible k-points): 22 s on 4 vCPUs (Intel Xeon).", "Together these used 20 vCPU-minutes."]}}